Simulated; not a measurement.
{"material": "amorphous SiO₂/largely crystalline HfO₂ with an oxide layer of 50% Be and 50% Nb, at 10.9×10¹⁴ cations/cm²", "family": "thinner and thicker dipole layers between amorphous silica and largely crystalline hafnia", "design": {"dopant": "Nb", "codopant": "Be", "share": 50, "cations": 12}, "added_cations_1e14_per_cm2": {"Be": 5.44, "Nb": 5.44}, "method": "Learned potentials made this structure. NEP89 quenched the two films, and PET-MAD relaxed them, and then, with every mass set to 25 u, melted the middle of the stack at 5000 K, held it at 3200 K for 4.5 ps, cooled it to 1400 K in 9 ps and then to 100 K, and relaxed it. r²SCAN at 500 eV (PAW, Γ point, dipole correction) then relaxed it for up to 12 steps, towards 0.12 eV/Å. Atoms tagged 0 stayed where the potentials put them, and those tagged 2 moved as one body. The undoped stacks' and crystalline oxides' values were calculated beforehand in the DFT code, with the same PAW files. A threshold shift is the vacuum step of a blank, which is the same stack with a layer of HfO₂, less this stack's. The blank's layer has as many cations as this one. What HSE06 adds to the blank is taken from a blank with eight. No cell was tested for whether bonds still join the silica to the hafnia.", "check_against_measurements": "At this dose the method failed its check. With La, Al and Y, mean shifts from the blank were 0.37 V off, where predicting no shift gives 0.29, though the three came out in the measured order. From the stack with no layer, which wasn't the check's zero, they were 0.20 V off. The measured values were interpolated or scaled from other doses, and the other elements and quantities are unchecked at this one. No measured shift was compared for Be. No measured shift was compared for Nb.", "limits": "There is no silicon channel, gate metal or fixed charge, and the layer was put at the interface by hand. The potentials have no explicit long-range electrostatics. PET-MAD's energies favour large dipoles more than r²SCAN's do, so it probably exaggerates differences between layers. The slab's free faces can set its gap. The melt's height is fixed by an assumed volume for each oxide, which the added thickness mostly repeats.", "note": "This is one small glass. Its step scatters from glass to glass by 0.6 to 1.2 V, depending on the layer, so only the mean of many is a prediction. A state's shares are as the DFT code divides it among the atoms, and another division would give other shares.", "zero_of_the_shifts": "The blank only adds HfO₂ to HfO₂, which should shift nothing, yet its vacuum step lies 0.41 ± 0.05 V from that of the stack with no layer, for an unknown cause. So the zero of these shifts is unsure by about that much, and those from the blank were mostly more negative than the measured ones. This layer's mean shift is negative from the blank and positive from the stack with no layer, so the calculation doesn't show which way it moves a threshold.", "threshold_shift_of_all_cells_V": {"mean": -0.128, "standard_error": 0.07, "cells": 126, "mean_from_the_stack_with_no_layer": 0.292}, "r2SCAN": {"vacuum_step_hafnia_less_silica_eV": 0.684, "slab_gap_eV": 2.742, "highest_filled_state_shares": {"Si": 0.0, "O": 0.94, "Hf": 0.06, "Be": 0.0, "Nb": 0.0}, "lowest_empty_state_shares": {"Si": 0.46, "O": 0.54, "Hf": 0.0, "Be": 0.0, "Nb": 0.0}, "threshold_shift_V": -2.137, "largest_force_left_eV_per_angstrom": 0.096, "dopants": {"Be": {"effective_coordination_number": 3.47, "oxygen_bond_angstrom": 1.618, "share_of_its_oxygens_on_Si": 0.5, "share_of_its_oxygens_on_Hf": 0.38}, "Nb": {"effective_coordination_number": 4.92, "oxygen_bond_angstrom": 1.938, "share_of_its_oxygens_on_Si": 0.08, "share_of_its_oxygens_on_Hf": 0.72}}, "Si_O_Si_bridges": 42, "oxygens_on_one_Si": 11, "O_O_bonds": 0}, "structure_from_the_learned_potentials": {"cell_angstrom": [10.5, 10.5, 30.0], "elements": "Si O Si O O O O O O Si O O Si O O O Si O O O Si O O O Si O O O O O Si O Si Si Si Si Si Si O O O O O Si Si O O O Si O O Si O Si Si O O Si O Si O O O O Si O O O O O Si O O O O Hf O O O O Hf O O Hf O Hf Hf O O O O O Hf O Hf O Hf O Hf Hf Hf O Hf O Hf O Hf O Hf O O Hf O O Hf O Hf O O O O O O Hf Hf Hf Hf O O O O Hf O O O O O O O O O Hf O O O O O O O Be Nb Be O O O Nb O O Be O O Be Nb O O O O O Be Nb O Nb O O Nb Be O", "tags": "110101100111101110000000111110101111000111001001001010011001101110010001122221121222121211112112111212122211222112112211121112211222222211112212111111111111111111111111111111111", "positions_angstrom": [[9.361, 7.62, 13.074], [5.091, 7.094, 12.163], [9.562, 9.841, 6.592], [10.1, 5.717, 17.717], [8.583, 8.67, 5.984], [8.44, 5.36, 15.902], [10.405, 7.768, 11.829], [3.155, 3.699, 8.147], [9.185, 4.072, 5.887], [2.837, 3.97, 13.088], [1.347, 7.618, 9.551], [7.632, 9.424, 10.438], [7.714, 7.971, 9.76], [2.905, 9.26, 7.879], [2.395, 9.63, 10.701], [5.708, 3.329, 9.922], [2.591, 8.671, 9.419], [1.441, 1.63, 7.582], [7.373, 2.01, 6.066], [2.531, 6.176, 7.597], [7.741, 3.559, 6.518], [5.068, 5.57, 7.876], [2.299, 7.861, 5.656], [6.284, 1.317, 8.338], [0.078, 7.02, 10.391], [1.273, 3.046, 9.868], [9.178, 7.358, 9.686], [6.509, 6.955, 10.195], [2.67, 9.143, 16.985], [8.574, 0.166, 7.608], [4.95, 6.977, 10.557], [7.752, 3.458, 8.174], [2.532, 9.37, 12.342], [6.914, 2.507, 9.226], [5.339, 10.388, 13.375], [7.703, 0.328, 11.24], [7.122, 0.737, 7.081], [2.515, 6.272, 5.979], [0.587, 4.054, 7.602], [1.251, 10.179, 13.031], [3.853, 10.239, 12.729], [4.194, 5.438, 10.173], [2.121, 0.061, 5.678], [1.067, 1.28, 6.014], [5.138, 4.181, 11.137], [4.037, 5.784, 5.502], [10.129, 0.573, 5.679], [4.032, 7.924, 9.689], [3.575, 5.255, 8.431], [0.416, 9.106, 7.103], [6.449, 0.324, 12.248], [7.108, 8.424, 6.682], [2.052, 1.657, 16.4], [5.492, 5.781, 6.316], [1.964, 9.177, 6.553], [5.155, 1.272, 14.263], [2.632, 7.871, 12.864], [1.657, 3.068, 8.319], [7.347, 8.009, 8.242], [0.548, 3.975, 11.026], [6.338, 4.914, 11.936], [6.373, 9.893, 6.523], [9.876, 3.169, 11.716], [9.172, 0.471, 11.922], [6.483, 6.351, 12.744], [0.985, 2.749, 5.304], [1.237, 5.369, 5.431], [7.704, 1.709, 10.372], [6.233, 7.219, 6.05], [6.572, 4.59, 5.99], [0.334, 4.105, 6.002], [4.109, 3.487, 12.104], [7.767, 2.506, 21.122], [2.455, 8.297, 22.875], [0.692, 3.364, 24.69], [4.204, 7.184, 23.162], [5.95, 5.777, 22.676], [7.72, 6.618, 18.589], [2.826, 2.39, 18.787], [7.708, 0.557, 24.627], [5.772, 9.55, 20.63], [4.2, 3.368, 24.688], [0.699, 0.555, 24.633], [4.198, 1.933, 23.164], [3.639, 9.973, 19.667], [0.704, 7.181, 23.168], [7.611, 0.843, 18.168], [7.696, 3.367, 24.686], [4.129, 2.04, 21.155], [9.657, 8.485, 18.874], [0.94, 10.414, 18.321], [0.556, 7.415, 21.081], [9.447, 4.516, 24.263], [6.294, 5.046, 16.828], [5.864, 2.88, 20.543], [2.443, 0.52, 22.678], [9.512, 2.687, 20.08], [1.716, 7.643, 18.763], [1.345, 1.062, 14.583], [2.446, 4.516, 24.263], [2.371, 8.585, 20.562], [5.948, 3.048, 22.868], [0.177, 6.073, 19.641], [4.197, 5.808, 24.63], [0.694, 1.93, 23.161], [4.21, 8.616, 24.69], [8.088, 4.688, 17.934], [8.575, 2.666, 18.243], [5.949, 4.518, 24.257], [7.704, 8.616, 24.688], [5.955, 8.3, 22.867], [4.767, 4.884, 18.122], [6.092, 1.065, 19.631], [9.447, 5.776, 22.683], [2.556, 3.29, 20.59], [6.832, 1.987, 16.591], [9.457, 9.769, 24.259], [9.458, 8.298, 22.875], [4.296, 4.323, 20.048], [6.472, 4.017, 19.027], [9.016, 0.601, 19.683], [0.709, 8.613, 24.696], [0.975, 9.89, 20.933], [2.874, 0.462, 18.158], [9.568, 9.476, 20.733], [7.7, 1.932, 23.157], [5.957, 9.766, 24.258], [0.784, 4.276, 15.702], [1.626, 4.954, 20.09], [5.952, 0.524, 22.676], [7.695, 5.809, 24.635], [7.704, 7.183, 23.163], [4.201, 0.557, 24.632], [2.445, 3.044, 22.878], [9.453, 0.523, 22.672], [2.44, 5.772, 22.68], [0.76, 2.33, 21.012], [9.199, 4.68, 19.88], [3.233, 5.294, 13.875], [6.667, 7.605, 16.24], [0.698, 5.805, 24.64], [2.456, 9.766, 24.264], [7.593, 8.897, 21.088], [9.446, 3.051, 22.87], [9.273, 9.077, 13.842], [7.908, 7.108, 12.472], [8.322, 10.07, 16.756], [9.426, 7.964, 16.374], [4.536, 6.91, 18.084], [9.662, 1.915, 12.465], [10.293, 5.89, 15.799], [10.014, 10.308, 13.104], [0.354, 9.978, 15.762], [6.667, 9.342, 18.693], [1.265, 7.164, 16.178], [7.752, 8.178, 17.629], [4.594, 0.472, 17.042], [2.75, 5.25, 17.416], [6.914, 5.951, 15.725], [4.019, 7.345, 15.258], [0.533, 3.245, 18.276], [5.623, 7.808, 14.987], [3.128, 7.278, 16.931], [6.254, 6.29, 14.311], [4.172, 3.358, 16.715], [10.077, 1.401, 13.892], [4.331, 8.082, 21.081], [1.693, 4.401, 12.051], [3.27, 6.832, 13.828], [5.131, 1.876, 16.043], [2.384, 2.614, 13.867], [0.567, 8.863, 17.398], [5.79, 9.121, 14.204], [0.133, 5.412, 10.379], [1.857, 3.468, 17.143], [9.335, 9.398, 15.534], [9.982, 6.479, 14.009]]}, "structure_after_r2SCAN": {"cell_angstrom": [10.5, 10.5, 30.0], "elements": "Si O Si O O O O O O Si O O Si O O O Si O O O Si O O O Si O O O O O Si O Si Si Si Si Si Si O O O O O Si Si O O O Si O O Si O Si Si O O Si O Si O O O O Si O O O O O Si O O O O Hf O O O O Hf O O Hf O Hf Hf O O O O O Hf O Hf O Hf O Hf Hf Hf O Hf O Hf O Hf O Hf O O Hf O O Hf O Hf O O O O O O Hf Hf Hf Hf O O O O Hf O O O O O O O O O Hf O O O O O O O Be Nb Be O O O Nb O O Be O O Be Nb O O O O O Be Nb O Nb O O Nb Be O", "tags": "110101100111101110000000111110101111000111001001001010011001101110010001122221121222121211112112111212122211222112112211121112211222222211112212111111111111111111111111111111111", "positions_angstrom": [[9.469, 7.65, 13.075], [5.208, 7.154, 12.144], [9.562, 9.841, 6.592], [10.347, 5.799, 17.714], [8.583, 8.67, 5.984], [8.655, 5.434, 15.897], [10.458, 7.813, 11.782], [3.155, 3.699, 8.147], [9.185, 4.072, 5.887], [2.92, 3.984, 13.089], [1.425, 7.62, 9.553], [7.778, 9.401, 10.42], [7.798, 7.947, 9.742], [2.905, 9.26, 7.879], [2.512, 9.633, 10.712], [5.781, 3.327, 9.952], [2.667, 8.671, 9.434], [1.441, 1.63, 7.582], [7.373, 2.01, 6.066], [2.531, 6.176, 7.597], [7.741, 3.559, 6.518], [5.068, 5.57, 7.876], [2.299, 7.861, 5.656], [6.284, 1.317, 8.338], [0.141, 7.027, 10.375], [1.293, 3.054, 9.872], [9.26, 7.329, 9.607], [6.595, 6.922, 10.172], [2.882, 9.234, 16.975], [8.574, 0.166, 7.608], [5.038, 6.983, 10.546], [7.752, 3.458, 8.174], [2.645, 9.391, 12.365], [6.95, 2.487, 9.233], [5.467, 10.416, 13.369], [7.816, 0.313, 11.221], [7.122, 0.737, 7.081], [2.515, 6.272, 5.979], [0.587, 4.054, 7.602], [1.362, 10.203, 13.024], [3.959, 10.266, 12.763], [4.254, 5.447, 10.173], [2.121, 0.061, 5.678], [1.067, 1.28, 6.014], [5.195, 4.193, 11.148], [4.037, 5.784, 5.502], [10.129, 0.573, 5.679], [4.111, 7.914, 9.658], [3.575, 5.255, 8.431], [0.416, 9.106, 7.103], [6.531, 0.304, 12.178], [7.108, 8.424, 6.682], [2.239, 1.731, 16.387], [5.492, 5.781, 6.316], [1.964, 9.177, 6.553], [5.363, 1.309, 14.236], [2.745, 7.887, 12.872], [1.657, 3.068, 8.319], [7.347, 8.009, 8.242], [0.598, 3.985, 11.053], [6.377, 4.944, 11.952], [6.373, 9.893, 6.523], [9.906, 3.193, 11.728], [9.264, 0.494, 11.932], [6.581, 6.39, 12.747], [0.985, 2.749, 5.304], [1.237, 5.369, 5.431], [7.8, 1.673, 10.314], [6.233, 7.219, 6.05], [6.572, 4.59, 5.99], [0.334, 4.105, 6.002], [4.144, 3.477, 12.06], [8.054, 2.622, 21.106], [2.759, 8.475, 22.869], [0.996, 3.541, 24.684], [4.508, 7.361, 23.156], [6.254, 5.955, 22.67], [7.952, 6.695, 18.582], [3.058, 2.483, 18.78], [8.012, 0.734, 24.621], [6.077, 9.672, 20.659], [4.504, 3.545, 24.683], [1.002, 0.732, 24.627], [4.502, 2.11, 23.158], [3.863, 10.093, 19.649], [1.008, 7.358, 23.163], [7.865, 0.936, 18.168], [8.0, 3.544, 24.68], [4.415, 2.185, 21.146], [9.91, 8.547, 18.894], [1.14, 10.508, 18.28], [0.847, 7.55, 21.07], [9.75, 4.694, 24.258], [6.509, 5.104, 16.808], [6.153, 2.997, 20.542], [2.746, 0.698, 22.673], [9.794, 2.777, 20.059], [1.957, 7.728, 18.738], [1.475, 1.078, 14.615], [2.75, 4.693, 24.258], [2.658, 8.692, 20.572], [6.252, 3.226, 22.863], [0.388, 6.184, 19.657], [4.5, 5.985, 24.624], [0.998, 2.108, 23.156], [4.514, 8.793, 24.684], [8.319, 4.759, 17.923], [8.829, 2.752, 18.219], [6.253, 4.695, 24.252], [8.008, 8.794, 24.682], [6.258, 8.478, 22.861], [4.994, 4.958, 18.106], [6.382, 1.171, 19.633], [9.751, 5.954, 22.677], [2.828, 3.418, 20.597], [7.057, 2.056, 16.58], [9.761, 9.946, 24.254], [9.762, 8.476, 22.869], [4.551, 4.446, 20.03], [6.712, 4.095, 18.994], [9.287, 0.7, 19.671], [1.013, 8.791, 24.69], [1.279, 10.019, 20.906], [3.091, 0.551, 18.139], [9.873, 9.61, 20.766], [8.003, 2.11, 23.152], [6.261, 9.943, 24.253], [1.003, 4.35, 15.698], [1.844, 5.066, 20.083], [6.255, 0.701, 22.67], [7.999, 5.986, 24.63], [8.008, 7.361, 23.157], [4.505, 0.734, 24.626], [2.749, 3.222, 22.872], [9.756, 0.701, 22.666], [2.744, 5.95, 22.674], [1.043, 2.454, 21.002], [9.439, 4.766, 19.86], [3.372, 5.319, 13.826], [6.86, 7.67, 16.225], [1.002, 5.983, 24.635], [2.759, 9.944, 24.258], [7.895, 8.994, 21.084], [9.75, 3.228, 22.864], [9.4, 9.107, 13.843], [8.015, 7.131, 12.452], [8.55, 10.132, 16.755], [9.632, 8.02, 16.382], [4.762, 6.992, 18.068], [9.743, 1.935, 12.497], [10.515, 5.96, 15.8], [10.146, 10.34, 13.116], [0.536, 10.023, 15.744], [6.915, 9.424, 18.702], [1.478, 7.242, 16.156], [7.96, 8.247, 17.621], [4.813, 0.581, 17.022], [2.969, 5.335, 17.398], [7.125, 6.026, 15.73], [4.178, 7.383, 15.241], [0.755, 3.32, 18.283], [5.779, 7.847, 14.998], [3.331, 7.361, 16.959], [6.401, 6.317, 14.316], [4.379, 3.424, 16.71], [10.214, 1.417, 13.887], [4.632, 8.224, 21.069], [1.739, 4.4, 12.081], [3.393, 6.863, 13.857], [5.362, 1.966, 16.014], [2.509, 2.632, 13.872], [0.774, 8.927, 17.424], [5.934, 9.139, 14.173], [0.212, 5.422, 10.387], [2.088, 3.547, 17.157], [9.526, 9.435, 15.551], [10.138, 6.528, 13.992]]}, "run_times": ["melt and quench of 2 cells with the learned potential PET-MAD, 64 runs (177 atoms): 2,100 to 5,420 s each on 4 vCPUs (AMD EPYC, Intel Xeon).", "r²SCAN relaxation, 127 runs (177 atoms): 115 to 738 s each on 16 vCPUs (AMD EPYC, Intel Xeon).", "HSE06 single point, 4 runs (177 atoms): 435 to 541 s each on 16 vCPUs (AMD EPYC)."]}